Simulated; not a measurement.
{"formula": "PdAuSn4", "space_group": "P4/mmm", "property": "Bader charges", "method": {"name": "r²SCAN, with Bader's analysis of the density", "program": "our DFT code", "known_error": "In our tests on over 100 crystals, our DFT code's and VASP's mean charges of an element differed by 0.01 e in the median, and by about 0.3 e at most, in perchlorates, where our DFT code's match a calculation with all the electrons."}, "notes": ["A Bader charge is not an oxidation state: in a salt it's usually smaller, and in an alloy it also counts how the atoms share the space.", "Our own script averages the atoms' charges, and gives any maximum of the density on a bond between two like atoms of a non-metal or metalloid to those atoms.", "Electrons between the atoms, as in an electride, count as an atom's unless the density has a maximum there.", "The values leave out spin–orbit coupling.", "The remaining notes are on the crystal's structure and ground state.", "r²SCAN puts grey tin, the reference for Sn, about 0.1 eV per atom too far below white tin, the metal (against the real difference in Mehl et al., arXiv:2010.07168). So a metal's formation energy can be about 0.1 eV too high for each Sn atom, as our fit to measured intermetallics also finds, with a wide scatter. That changes its energy above the hull only where elemental Sn is a competing phase."], "structure": {"cell": {"a": 4.664, "c": 6.642}, "sites": [["Pd", "1a", 0, 0, 0], ["Au", "1d", 0.5, 0.5, 0.5], ["Sn", "4i", 0, 0.5, 0.2417]], "relaxed_in": "r²SCAN", "starting_structure": "a calculated one from the Alexandria database"}, "values": {"mean_charges_e": {"Pd": -0.78, "Au": -0.96, "Sn": 0.43}, "mean_basin_volumes_Å3": {"Pd": 21.4, "Au": 25.4, "Sn": 24.4}}, "ground_state": {"method": "r²SCAN", "program": "our DFT code", "energy_above_hull_meV_per_atom": 34, "magnetic_order": "none"}, "run_times": {"this_property": ["Our DFT code, r²SCAN single point with Bader charges (6 atoms, 640 k-points): 13 s on 4 vCPUs (AMD EPYC)."]}}